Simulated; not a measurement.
{"formula": "LaCoSn2Bi", "space_group": "P4/mmm", "property": "relaxed structure and formation energy", "method": {"name": "r²SCAN+rVV10", "program": "dft"}, "notes": ["A learned potential took the relaxation's first steps, and DFT finished it. No distortion of lower symmetry was looked for, except any that an order of spins or orbitals brings, so the crystal may be unstable against one.", "The values with spin–orbit coupling rest on a further run, with no atom moved. All the others leave it out.", "The hull is built from a list of measured and predicted phases of these elements, in the same method. Most of those were relaxed by a learned potential and then loosely by DFT, which in a few left the potential's cell as it was.", "In our tests the cohesive energies of 22 transition metals missed by 0.4 eV per atom on average, and a compound carries its elements' errors in proportion.", "Without spin–orbit coupling, which lowers free atoms of Tl, Pb, Bi and Po, the cohesive energy is too high.", "The states at the Fermi level are averaged over about 0.1 eV.", "Our list of phases has no other structure of this formula, so none was compared.", "r²SCAN puts the magnetic metals Cr, Fe and Co too low in energy beside many of their compounds, so one that has been made can seem unstable, most of all where that element is among its competing phases. In our tests, the formation energies of CoSb, Co₂P, Zr₂Co, HfCo₂, FeGe, FeSi and Cr₃Si lay about 0.1 to 0.2 eV per atom above measured ones, but those of Pt's alloys with Cr or Fe (CrPt₃, FePt, FePt₃ and Fe₃Pt) lay about as far below."], "values": {"formation_energy_eV_per_atom": -0.409, "energy_above_hull_meV_per_atom": 113, "cohesive_energy_eV_per_atom": 4.15, "band_gap_eV": 0.0, "states_at_fermi_level_per_eV_per_atom": 0.58, "unenhanced_sommerfeld_coefficient_mJ_per_K2_per_mol_of_atoms": 1.37, "density_g_per_cm3": 8.51, "volume_Å3_per_atom": 25.15, "magnetic_order": "none", "formation_energy_with_spin_orbit_eV_per_atom": -0.406, "band_gap_with_spin_orbit_eV": 0.0, "states_at_fermi_level_with_spin_orbit_per_eV_per_atom": 0.6, "dimensions_of_bonding": 3, "is_polar": false, "nearest_neighbours_Å": {"Co–Sn": 2.47, "La–Co": 2.57, "La–Bi": 3.5}, "neighbours": {"La": "2 Co at 2.57 Å (180° apart) and 4 Bi at 3.50 Å", "Co": "4 Sn at 2.47 Å and 2 La at 2.57 Å", "Sn": "2 Co at 2.47 Å (180° apart), 4 Sn at 3.50 Å, 4 La at 3.57 Å and 4 Bi at 3.57 Å", "Bi": "4 La at 3.50 Å and 8 Sn at 3.57 Å [cuboctahedron]"}, "lowest_mixture_of_other_formulas": [{"formula": "LaBi", "space_group": "Fm-3m", "share_of_atoms": 0.4, "formation_energy_eV_per_atom": -1.305, "structure_is_from": "the Materials Project"}, {"formula": "Sn", "share_of_atoms": 0.4}, {"formula": "Co", "share_of_atoms": 0.2}], "energy_above_that_mixture_meV_per_atom": 113}, "structure": {"cell": {"a": 4.943, "c": 5.146}, "sites": [["La", "1a", 0, 0, 0], ["Co", "1b", 0, 0, 0.5], ["Sn", "2e", 0, 0.5, 0.5], ["Bi", "1c", 0.5, 0.5, 0]], "relaxed_in": "r²SCAN+rVV10", "before_relaxation": {"source": "a calculated one from the Alexandria database", "space_group": "P4/mmm", "cell": {"a": 5.005, "c": 5.177}, "sites": [["La", "1a", 0, 0, 0], ["Co", "1b", 0, 0, 0.5], ["Sn", "2e", 0, 0.5, 0.5], ["Bi", "1c", 0.5, 0.5, 0]]}}, "notes_on_the_results": {"notes": ["The formation energy is relative to double hcp La, ferromagnetic fcc Co (lower in r²SCAN+rVV10 than its usual form), grey Sn and rhombohedral Bi.", "No lower state came from starting with parallel or opposed spins."], "on_the_method": {"known_error": "On compounds with a large volume per atom in our tests, it missed measured formation enthalpies by 0.06 eV per atom and volumes by 1.7% on average. Its competing phases and elements may have used any of our builds. Put on one zero, their energies agreed within 0.13 meV per atom in nine of ten, but about one magnetic run in fifty ended in another state."}}, "run_times": {"relaxation_and_ground_state": ["The learned potential PET-OMat, first guess at the structure, which DFT may not use (5 atoms): 9 s on 4 vCPUs (AMD EPYC).", "r²SCAN+rVV10 single point, 10 runs: from 5 s (5 atoms, 250 k-points, light settings) to 18 s (10 atoms, 128 k-points, spin-polarised, light settings) on 4 vCPUs (AMD EPYC), summing to 1.8 min.", "r²SCAN+rVV10 single point (10 atoms, 128 k-points, spin-polarised, light settings): 9 s on 16 vCPUs (AMD EPYC).", "r²SCAN+rVV10 relaxation (5 atoms, 288 k-points, 6 steps): 14 s on 4 vCPUs (AMD EPYC).", "r²SCAN+rVV10 relaxation (5 atoms, 686 k-points, 5 steps): 9 s on 16 vCPUs (AMD EPYC).", "r²SCAN+rVV10 single point with band energies (5 atoms, 320 k-points, bands at 165 k-points): 10 s on 4 vCPUs (AMD EPYC).", "r²SCAN+rVV10 single point with density of states (5 atoms, 216 k-points, 1,728-point k-mesh for the density of states): 11 s on 4 vCPUs (AMD EPYC).", "r²SCAN+rVV10+SOC single point with density of states (5 atoms, 216 k-points, 1,728-point k-mesh for the density of states): 20 s on 16 vCPUs (AMD EPYC).", "Together these used 20 vCPU-minutes."]}}